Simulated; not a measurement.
{"formula": "Ba8Mg2Au", "space_group": "C2/m", "property": "magnetic ground state among collinear orders", "method": {"name": "r²SCAN", "program": "dft", "known_error": "On metals with no moment on V to Ni or in an f shell in our tests, it told rightly whether a magnet has a net moment or is an antiferromagnet in 4 of 7, gave moments to 7 of 18 that have no magnetic order, and made weak magnets' moments several times too large. Its competing phases and elements may have used any of our builds. Put on one zero, their energies agreed within 0.13 meV per atom in nine of ten, but about one magnetic run in fifty ended in another state."}, "notes": ["The moments are spins alone, and a site's is that within a sphere whose radius is about 0.4 of its atom's shortest bond.", "A label such as Ba1 counts that element's sites, in the structure's order.", "The values with spin–orbit coupling rest on a further run, with no atom moved and the spins started along c. All the others leave it out.", "The polarisation is averaged over about 0.1 eV.", "r²SCAN can give a metal moments that are too large, or that the real one lacks, and can choose the wrong order."], "caution": "Some of these results are doubtful; see the notes after them.", "values": {"magnetic_order": "ferromagnetic", "kind_of_order_is_decided_in_this_method": false, "net_moment_μB_per_formula_unit": 1.6, "magnetisation_T": 0.035, "site_moments_μB": {"Ba1": 0.05, "Ba2": 0.04, "Ba3": 0.07, "Ba4": 0.03, "Mg": 0.1, "Au": -0.04}, "spin_polarisation_at_fermi_level_percent": 24, "with_spin_orbit": {"net_spin_moment_μB_per_formula_unit": 1.52}, "without_it_on_the_same_k_points": {"net_spin_moment_μB_per_formula_unit": 1.48}, "list_of_orders": [{"order": "parallel spins", "energy_meV_per_magnetic_atom": 0}, {"order": "no moments", "energy_meV_per_magnetic_atom": 31}]}, "structure": {"cell": {"a": 21.944, "b": 6.192, "c": 8.197, "beta": 107.08}, "sites": [["Ba", "4i", 0.0911, 0, 0.4115], ["Ba", "4i", 0.1454, 0, 0.9501], ["Ba", "4i", 0.2889, 0, 0.709], ["Ba", "4i", 0.4782, 0, 0.2052], ["Mg", "4i", 0.3166, 0, 0.2781], ["Au", "2a", 0, 0, 0]], "relaxed_in": "r²SCAN", "starting_structure": "a calculated one from the Alexandria database"}, "ground_state": {"method": "r²SCAN", "program": "dft", "energy_above_hull_meV_per_atom": 37}, "notes_on_the_results": {"notes": ["A rougher run with slight opposed spins ended close enough in energy to parallel spins that those may not be the lowest, so the kind of order isn't decided.", "By their coarse meshes of k-points, the list's energies can be several meV off.", "This is the lowest state found from seven collinear starts. The list's distances and energies, per magnetic atom, are from rougher runs with fewer k-points, on the structure relaxed from parallel spins. With the two compared states relaxed and with the full k-points, the best other state lies 27 meV per magnetic atom higher. Most of the moment lies outside the spheres of the atoms that count as magnetic, so these energies aren't couplings between those atoms' spins. One rougher run, whose opposed spins are slight within the atomic spheres, ended 5.1 meV per magnetic atom above parallel spins, and isn't counted among the other states. So parallel spins may lead by less or not at all. The atoms that count as magnetic here are 1/4 of the Ba and all of the Mg."]}}